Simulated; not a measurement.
{"reaction": "Mo(NEtMe)5 → Mo(NHMe)(NEtMe)4 + C2H4", "what": "Loss of an alkene from NEtMe in pentakis(ethylmethylamido)molybdenum, in the gas", "ligands": {"NEtMe": "ethylmethylamido", "NHMe": "methylamido"}, "about": "Each species is calculated as one uncharged molecule in vacuum, in its lowest form found, whatever its form in a real solid, liquid or vapour. Molecules are chosen to fill series, and some have never been made.", "series": ["Loss of an alkene from NEtMe in M(NEtMe)5, in the gas", "Loss of an alkene from X in MoX5, in the gas"], "method": {"program": "The DFT code, in Gaussian basis sets, with all electrons and scalar relativity (X2C).", "structures": "Shapes, conformers and spins were searched with the learned potential OrbMol-v2. The lowest few of each spin were then relaxed in PBE0-D3(BJ), which also gave the harmonic vibrations. That used x2c-TZVPPall on C and H, and the energies' basis on other atoms.", "energies": "Single points on those structures, each with a search for lower electronic states, in x2c-TZVPPall (quadruple zeta from K on) with added diffuse functions, and with no counterpoise correction. Open shells are unrestricted, and so is a singlet where that lowers it. Each species has the spin that is lowest in ωB97M-V, which is the main method. ωB97M(2) is a double hybrid. Its second-order term can fail badly for a partly filled d shell, above all in the first row.", "thermal_terms": "An ideal gas at 1 bar, of rigid rotors with PBE0-D3(BJ)'s unscaled harmonic vibrations. The entropy of modes under about 100 cm⁻¹ is damped by Grimme's formula. Only one conformer counts, so entropies and free energies of floppy molecules are rough. All the methods share these terms, and the spin–orbit shift.", "charges_and_bond_orders": "Intrinsic charges and spin populations come from the DFT code's own form of intrinsic atomic orbitals, and bond orders are Wiberg–Mayer indices in similar orbitals.", "spin_orbit_coupling": "Its shift is that of self-consistent two-component PBE0, in a triple-zeta basis with spin–orbit core potentials on heavy atoms. A light degenerate radical has its first-order lowering instead, and a free F, Cl or Br atom has its hydride's shift plus that lowering (an atom's from the DFT code's built-in PBE atom)."}, "check_against_measurements": "This kind of step is unchecked, as the check had no such case. On 16 measured enthalpies of reductive elimination (of H2, CH4, SiH4 or a halogen, mostly from groups 13 and 14), ωB97M-V is off by a mean of 11 kJ/mol (3.7%), and passes the marks that were set beforehand.", "check_of_the_search": "Of 139 random reactions that were searched again, with 2.5 times the effort and other random starts, 0 of 263 species and 2 of 32 saddles came out over 4 kJ/mol lower. The largest fall in a barrier was 41 kJ/mol (13%). The reaction enthalpies moved by a mean of 0.1 kJ/mol (0.04%). That leaves out 1 whose repeat hadn't ended.", "products_less_reactants": {"enthalpy_at_298_K_kJ_per_mol": {"ωB97M-V": 65.2, "PBE0-D3(BJ)": 77.5, "r²SCAN-D4": 68.5, "ωB97M(2)": 67.2}, "agreement": "The 4 values agree on its sign. They span 12 kJ/mol, or 19% of ωB97M-V's.", "its_parts_kJ_per_mol": {"ωB97M-V electronic energy": 74.2, "spin–orbit shift": 0.0, "PBE0-D3(BJ) zero-point energy": -10.9, "heating to 298 K": 1.8}, "PBE0-D3(BJ)_entropy_at_298_K_J_per_mol_K": 158, "ωB97M-V_Gibbs_energy_at_1_bar_kJ_per_mol": {"298 K": 18, "500 K": -16, "700 K": -49}, "D3(BJ)_dispersion's_part_of_PBE0's_value_kJ_per_mol": 21.5}, "barrier": {"path": "One step, in the reactant's spin, in which a hydrogen moves from the alkyl group's second carbon to the ligand's donor atom, whose bond to that group breaks. No other mechanism was searched, and one may be faster.", "search": "It's the lowest found in 48 tries with the learned potential OrbMol-v2, refined in PBE0-D3(BJ). Only the potential's own saddle, which lies close by, was followed downhill to both sides.", "check_against_measurements": "This kind of step is unchecked, as the check had no such case. A check on 9 measured activation energies (of β-hydride elimination from alkyls of B, Al and Ga, and of the decay of SiH4, Si2H6 and GeH4) missed its marks, as only 5 gave a saddle in PBE0. With ωB97M-V added for such saddles, 9 of the same cases give one, and ωB97M-V is off by a mean of 10 kJ/mol (6.3%), and most on Si2H6, whose saddle lies under its products. Its changes between like molecules are 83% off, and too few are clear for a verdict.", "from_the_separate_reactants_to_the_saddle_without_tunnelling": {"enthalpy_at_298_K_kJ_per_mol": {"ωB97M-V": 270.1, "PBE0-D3(BJ)": 255.6, "r²SCAN-D4": 243.7, "ωB97M(2)": 263.7}, "agreement": "The 4 values agree on its sign. They span 26 kJ/mol, or 10% of ωB97M-V's.", "its_parts_kJ_per_mol": {"ωB97M-V electronic energy": 283.7, "spin–orbit shift": 0.0, "PBE0-D3(BJ) zero-point energy": -11.7, "heating to 298 K": -2.0}, "PBE0-D3(BJ)_entropy_at_298_K_J_per_mol_K": -18, "ωB97M-V_Gibbs_energy_at_1_bar_kJ_per_mol": {"298 K": 276, "500 K": 278, "700 K": 281}, "D3(BJ)_dispersion's_part_of_PBE0's_value_kJ_per_mol": -3.7}, "saddle_in_PBE0-D3(BJ)": {"imaginary_wavenumber_cm⁻¹": 1073, "breaking": [{"bond": "C–H", "length_Å": 1.675, "order": 0.28}, {"bond": "N–C", "length_Å": 1.565, "order": 0.86}], "forming": [{"bond": "N–H", "length_Å": 1.15, "order": 0.58}], "moving_hydrogen's_intrinsic_charge_e": 0.27, "centre's_intrinsic_charge_e": 1.4, "atoms_Å": "Mo 0.000 0.000 0.000; C -3.902 -0.727 0.618; C -3.008 0.441 0.226; N -1.876 0.046 -0.589; C -2.274 -0.374 -1.912; H -4.327 -1.229 -0.253; H -3.340 -1.465 1.193; H -4.733 -0.376 1.233; H -3.609 1.188 -0.313; H -2.633 0.920 1.129; H -3.005 0.332 -2.328; H -2.732 -1.371 -1.919; H -1.426 -0.401 -2.592; C 3.923 0.575 -0.435; C 2.755 0.043 -1.252; N 1.509 0.740 -0.979; C 1.550 2.119 -1.410; H 4.824 0.001 -0.658; H 3.715 0.487 0.633; H 4.134 1.622 -0.657; H 2.991 0.125 -2.323; H 2.616 -1.013 -1.032; H 2.045 2.192 -2.386; H 0.550 2.530 -1.520; H 2.095 2.755 -0.704; C -1.266 -3.687 -0.706; C 0.081 -3.071 -0.342; N 0.313 -1.765 -0.926; C 0.606 -1.895 -2.334; H -2.080 -3.047 -0.362; H -1.372 -4.664 -0.231; H -1.376 -3.829 -1.782; H 0.137 -2.993 0.740; H 0.886 -3.758 -0.644; H -0.218 -2.358 -2.892; H 1.491 -2.528 -2.497; H 0.801 -0.921 -2.781; C 1.428 2.839 2.288; C 0.071 2.150 2.325; N -0.384 1.717 1.012; C -1.071 2.818 0.373; H 2.196 2.138 1.957; H 1.420 3.698 1.615; H 1.705 3.190 3.284; H 0.135 1.308 3.013; H -0.673 2.835 2.754; H -0.419 3.694 0.258; H -1.937 3.147 0.964; H -1.430 2.536 -0.617; C 2.684 -0.964 3.002; C 1.910 -1.725 1.989; N 0.689 -0.762 1.814; C -0.396 -1.164 2.716; H 1.361 -0.090 2.461; H 3.664 -0.618 2.685; H 2.704 -1.388 4.003; H 2.377 -1.829 1.011; H 1.528 -2.699 2.297; H -1.181 -0.408 2.736; H 0.014 -1.272 3.727; H -0.834 -2.114 2.406"}}, "rates": {"method": "Transition-state theory for this one path, with no tunnelling or recrossing. It's capped where the step or its reverse would outrun the collisions of hard spheres 5 Å across. It's the forward rate alone, in the high-pressure limit, so a small molecule at a reactor's pressure can be far slower, and a surface far faster. The rates aren't checked against measurements, and an error of 10 kJ/mol changes one 8-fold at 300 °C. The methods share their entropies, whose error can be tenfold too, and isn't in the spread.", "200 °C": {"log10_of_the_rate_per_s": {"ωB97M-V": -17.7, "PBE0-D3(BJ)": -16.1, "r²SCAN-D4": -14.8, "ωB97M(2)": -17.0}, "spread_across_methods_in_powers_of_ten": 2.9, "in_ωB97M-V": {"set_by": "the saddle", "ΔH_kJ_per_mol": 270, "log10_of_the_prefactor_of_exp(−ΔH/RT)_per_s": 12.1}}, "300 °C": {"log10_of_the_rate_per_s": {"ωB97M-V": -12.4, "PBE0-D3(BJ)": -11.0, "r²SCAN-D4": -10.0, "ωB97M(2)": -11.8}, "spread_across_methods_in_powers_of_ten": 2.4, "in_ωB97M-V": {"set_by": "the saddle", "ΔH_kJ_per_mol": 270, "log10_of_the_prefactor_of_exp(−ΔH/RT)_per_s": 12.2}}, "400 °C": {"log10_of_the_rate_per_s": {"ωB97M-V": -8.6, "PBE0-D3(BJ)": -7.5, "r²SCAN-D4": -6.6, "ωB97M(2)": -8.1}, "spread_across_methods_in_powers_of_ten": 2.0, "in_ωB97M-V": {"set_by": "the saddle", "ΔH_kJ_per_mol": 270, "log10_of_the_prefactor_of_exp(−ΔH/RT)_per_s": 12.3}}}, "species": [{"species": "Mo(NEtMe)5", "name": "pentakis(ethylmethylamido)molybdenum", "formula": "C15H40MoN5", "spin": "doublet", "⟨S²⟩_in_ωB97M-V": 0.758, "starts_relaxed": {"by the learned potential": 84, "by DFT, until clearly higher": 3}, "in_PBE0-D3(BJ)": {"bonds_to_the_centre": [{"ligand": "NEtMe", "count": 1, "distances_Å": {"Mo–N": 1.973}, "bond_order": 0.91, "relaxed_force_constant_N_per_m": 285, "ligand's_intrinsic_charge_e": -0.28}, {"ligand": "NEtMe", "count": 2, "distances_Å": {"Mo–N": 1.946}, "bond_order": 0.96, "relaxed_force_constant_N_per_m": 285, "ligand's_intrinsic_charge_e": -0.21}, {"ligand": "NEtMe", "count": 1, "distances_Å": {"Mo–N": 2.117}, "bond_order": 0.7, "relaxed_force_constant_N_per_m": 179, "ligand's_intrinsic_charge_e": -0.42}, {"ligand": "NEtMe", "count": 1, "distances_Å": {"Mo–N": 2.002}, "bond_order": 0.87, "relaxed_force_constant_N_per_m": 261, "ligand's_intrinsic_charge_e": -0.29}], "angles_degrees": {"N–Mo–N": [86, 87, 91, 93, 97, 115, 117, 127, 176]}, "centre's_charge_e": {"intrinsic": 1.4, "Bader": 2.22}, "centre's_intrinsic_spin_population": 0.82, "dipole_moment_D": 1.55, "highest_filled_level_eV": -4.29, "orbital_gap_eV": 2.9, "zero_point_energy_kJ_per_mol": 1452.0, "entropy_at_298_K_J_per_mol_K": 793, "strongest_harmonic_infrared_bands_[cm⁻¹,km/mol]": [[1017, 460], [2946, 183], [2973, 252], [2988, 229], [3047, 173]], "atoms_Å": "Mo 0.000 0.000 0.000; C -3.722 -0.870 0.768; C -2.968 0.344 0.240; N -1.866 0.005 -0.641; C -2.327 -0.513 -1.907; H -4.167 -1.458 -0.036; H -3.049 -1.522 1.328; H -4.528 -0.555 1.434; H -3.675 1.002 -0.288; H -2.584 0.912 1.087; H -3.055 0.181 -2.349; H -2.819 -1.489 -1.822; H -1.502 -0.618 -2.605; C 3.933 0.714 -0.243; C 2.848 -0.049 -0.986; N 1.566 0.614 -0.979; C 1.469 1.758 -1.845; H 4.877 0.166 -0.286; H 3.661 0.847 0.806; H 4.105 1.702 -0.675; H 3.171 -0.221 -2.023; H 2.719 -1.035 -0.536; H 1.742 1.499 -2.877; H 0.450 2.147 -1.862; H 2.122 2.580 -1.522; C 1.773 -3.040 -2.614; C 0.730 -1.941 -2.429; N 0.227 -1.802 -1.087; C -0.550 -2.957 -0.717; H 2.634 -2.877 -1.962; H 2.128 -3.060 -3.648; H 1.364 -4.026 -2.389; H 1.156 -0.989 -2.750; H -0.098 -2.157 -3.131; H 0.058 -3.857 -0.541; H -1.276 -3.227 -1.501; H -1.115 -2.770 0.197; C 1.619 3.241 1.621; C 0.572 2.200 1.997; N -0.274 1.765 0.903; C -1.100 2.844 0.417; H 2.249 2.873 0.811; H 1.167 4.182 1.303; H 2.258 3.457 2.480; H 1.086 1.326 2.401; H -0.055 2.606 2.807; H -0.504 3.665 0.000; H -1.713 3.276 1.222; H -1.762 2.490 -0.371; C 2.421 -1.943 2.570; C 1.174 -2.213 1.741; N 0.327 -1.040 1.606; C -0.420 -0.779 2.821; H 2.183 -1.629 3.588; H 3.025 -1.161 2.107; H 3.028 -2.848 2.639; H 1.464 -2.532 0.742; H 0.600 -3.032 2.197; H -1.040 0.108 2.714; H 0.242 -0.626 3.681; H -1.073 -1.629 3.058"}}, {"species": "Mo(NHMe)(NEtMe)4", "name": "tetrakis(ethylmethylamido)(methylamido)molybdenum", "formula": "C13H36MoN5", "spin": "doublet", "⟨S²⟩_in_ωB97M-V": 0.757, "starts_relaxed": {"by the learned potential": 88, "by DFT, until clearly higher": 3}, "in_PBE0-D3(BJ)": {"bonds_to_the_centre": [{"ligand": "NHMe", "count": 1, "distances_Å": {"Mo–N": 2.023}, "bond_order": 0.83, "relaxed_force_constant_N_per_m": 219, "ligand's_intrinsic_charge_e": -0.34}, {"ligand": "NEtMe", "count": 1, "distances_Å": {"Mo–N": 1.96}, "bond_order": 0.95, "relaxed_force_constant_N_per_m": 306, "ligand's_intrinsic_charge_e": -0.26}, {"ligand": "NEtMe", "count": 2, "distances_Å": {"Mo–N": 1.974}, "bond_order": 0.92, "relaxed_force_constant_N_per_m": 275, "ligand's_intrinsic_charge_e": -0.27}, {"ligand": "NEtMe", "count": 1, "distances_Å": {"Mo–N": 2.016}, "bond_order": 0.84, "relaxed_force_constant_N_per_m": 252, "ligand's_intrinsic_charge_e": -0.3}], "angles_degrees": {"N–Mo–N": [85, 86, 91, 92, 93, 115, 122, 123, 176]}, "centre's_charge_e": {"intrinsic": 1.42, "Bader": 2.24}, "centre's_intrinsic_spin_population": 0.9, "dipole_moment_D": 0.34, "highest_filled_level_eV": -4.51, "orbital_gap_eV": 3.2, "zero_point_energy_kJ_per_mol": 1306.9, "entropy_at_298_K_J_per_mol_K": 732, "strongest_harmonic_infrared_bands_[cm⁻¹,km/mol]": [[1020, 378], [2962, 154], [2972, 347], [2982, 232], [3127, 136]], "atoms_Å": "Mo 0.000 0.000 0.000; C 1.765 -2.511 -0.749; N 1.014 -1.343 -1.122; H 1.491 -3.395 -1.340; H 1.579 -2.755 0.300; H 2.851 -2.378 -0.868; H 1.015 -1.239 -2.126; C 3.778 0.389 -0.525; C 2.928 0.155 0.712; N 1.641 0.828 0.680; C 1.781 2.228 1.019; H 3.997 1.449 -0.672; H 3.251 0.022 -1.406; H 4.732 -0.137 -0.442; H 3.472 0.497 1.604; H 2.774 -0.914 0.847; H 2.538 2.708 0.388; H 2.098 2.364 2.062; H 0.846 2.762 0.873; C -2.792 -2.776 -0.060; C -1.288 -2.757 0.182; N -0.827 -1.569 0.866; C -1.161 -1.571 2.269; H -3.086 -3.700 -0.563; H -3.086 -1.934 -0.691; H -3.356 -2.713 0.873; H -1.007 -3.646 0.766; H -0.774 -2.823 -0.776; H -0.911 -2.544 2.715; H -0.599 -0.814 2.813; H -2.227 -1.384 2.454; C -3.614 0.960 1.235; C -2.450 1.732 0.625; N -1.140 1.283 1.058; C -0.888 1.698 2.417; H -4.562 1.353 0.861; H -3.551 -0.094 0.964; H -3.633 1.034 2.323; H -2.569 2.801 0.861; H -2.509 1.630 -0.459; H -1.641 1.314 3.117; H 0.085 1.344 2.756; H -0.901 2.794 2.509; C 0.752 2.574 -2.650; C -0.542 2.151 -1.969; N -0.636 0.722 -1.726; C -0.838 -0.026 -2.941; H 1.611 2.275 -2.046; H 0.778 3.659 -2.778; H 0.859 2.122 -3.638; H -0.629 2.675 -1.016; H -1.397 2.468 -2.585; H -1.116 -1.055 -2.721; H -1.653 0.426 -3.520; H 0.043 -0.047 -3.602"}}, {"species": "C2H4", "name": "ethylene", "formula": "C2H4", "smiles": "C=C", "spin": "singlet"}], "run_times": ["search over shapes, conformers and spins, with the learned potential OrbMol-v2, 3 runs (6 to 61 atoms): 14 to 3,115 s each on 4 vCPUs (AMD EPYC).", "PBE0-D3(BJ) relaxations and vibrations, in the DFT code, 2 runs (55 to 61 atoms): 2,270 to 4,207 s each on 32 vCPUs (AMD EPYC).", "single points in four functionals, with PBE0's charges and bond orders, in the DFT code, 3 runs (55 to 61 atoms): 681 to 1,086 s each on 32 vCPUs (AMD EPYC).", "PBE0-D3(BJ) relaxations and vibrations, in the DFT code (6 atoms): 10 s on 4 vCPUs (AMD EPYC).", "single points in four functionals, with PBE0's charges and bond orders, in the DFT code (6 atoms): 17 s on 4 vCPUs (AMD EPYC).", "PBE0 single points without and with spin–orbit coupling, in the DFT code, 2 runs (61 atoms): 441 to 578 s each on 32 vCPUs (AMD EPYC).", "PBE0 single points without and with spin–orbit coupling, in the DFT code (55 atoms): 580 s on 16 vCPUs (AMD EPYC).", "PBE0 single points without and with spin–orbit coupling, in the DFT code (6 atoms): 3 s on 4 vCPUs (AMD EPYC).", "search for the saddle point, with the learned potential OrbMol-v2 (61 atoms): 6,681 s on 4 vCPUs (AMD EPYC).", "PBE0-D3(BJ) saddle search and vibrations, in the DFT code (61 atoms): 2,627 s on 32 vCPUs (Intel Xeon)."]}